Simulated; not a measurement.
{"title": "The residual resistivity of Al3Sc (L12) with Ar on sites of Sc, 2.9 for each 100 of all its sites, which is 12% of its Sc sites", "composition, at.%": {"Sc": 22.1, "Al": 75.0, "Ar": 2.9}, "the perfect crystal": "Al3Sc (L12), Pm-3m (221)", "series": ["The residual resistivity of Al3Sc (L12) with Ar on sites of Sc", "The residual resistivity of Al3Sc (L12) with defects, about 3 for each 100 of all the crystal's sites", "The residual resistivity of aluminides with Ar on sites of the other element, about 3 for each 100 of all the crystal's sites"], "method": "The Kubo–Greenwood formula, summed by our own script on the levels and velocities of plane-wave PAW DFT in VASP 6.6.1, in r²SCAN, PBEsol and LDA, all on structures that PBEsol relaxed at 400 eV on 2×2×2 k-points. Each method has one self-consistent run on each cell, on 8 other inequivalent k-points, at 400 eV, with a Gaussian smearing of 0.1 eV and the PBE PAW datasets Al, Ar and Sc_sv. The runs have no spin, and no moments were tried. A periodic cell conducts perfectly by itself, so each one's conductivity, as a mean over directions, was summed with an added scattering rate η of 0.1 to 0.5 eV (a Lorentzian's half width), and fitted to 1/(ρ + aη) + cη. The result is the cells' mean ρ, and the extrapolation is our own. The atoms are at rest, so it leaves out phonons, as well as grain boundaries, surfaces, spin–orbit coupling and localisation beyond the cell.", "structures found by": "Three supercells of different shapes each had 52 Sc and 156 Al sites. In each, 6 random Sc atoms were replaced by Ar. Each cell was shaken and relaxed on the learned potential PET-MAD, and PBEsol then relaxed its atoms and its cell. The disorder is frozen in, and wasn't annealed. We didn't calculate whether the crystal would hold so much, or would hold it in this form, so a real film may instead have other defects, clusters or a second phase.", "our tests": "We compared about 680 of our results with about 3 defects for each 100 sites, in PBEsol, with the dilute limit by another method and program, which they needn't match exactly. In hosts with ample carriers, about 530 defects with no spin gave a median of 0.99 times that limit, with four fifths between 0.78 and 1.22 times, and all between 0.3 and 2.5. Another 70 weak scatterers, whose limit is under 5 µΩ·cm, gave 0.8 to 2.3 times, and 34 that were run with spin 0.2 to 1.9. In semimetals and other hosts with few carriers, 46 gave 0.1 to 3.3 times. That leaves out the cases that we call unresolved and ten whose guests lay in another place, and no larger amount was compared. The functionals share these errors, so their spread is no bound on them.", "lab check": "This method narrowly passed its lab check on crystals. r²SCAN (or PBEsol, for three with moments) was off by a factor of 1.32 on average, where our limit for passing is 1.35, against the measured residual resistivities of 21 crystals with 2 to 26% of vacancies or solutes. It gave 0.6 to 1.3 times the measured value, but 3.5 times for one nitride whose perfect crystal is unstable. It put in the right order all ten pairs that differ only in amount, and whose measured values differ by over 20%. None had interstitials or exchanged atoms, and none was of NiAl, TiN, Ru, Mo, Rh or Ir.", "results": {"r²SCAN": {"the residual resistivity, in µΩ·cm": 25.7, "the same from each cell alone, µΩ·cm": [23.0, 23.7, 30.3], "the same from η of 0.2 to 0.6 eV, µΩ·cm": 28.4, "the same for the perfect crystal, which should give zero, µΩ·cm": 0.2, "states at the Fermi level, per eV and atom": 0.31, "the perfect crystal's states there": 0.29}, "PBEsol": {"the residual resistivity, in µΩ·cm": 25.5, "the same from each cell alone, µΩ·cm": [22.3, 23.8, 30.4], "the same from η of 0.2 to 0.6 eV, µΩ·cm": 28.5, "the same for the perfect crystal, which should give zero, µΩ·cm": 0.3, "states at the Fermi level, per eV and atom": 0.34, "the perfect crystal's states there": 0.31}, "LDA": {"the residual resistivity, in µΩ·cm": 26.2, "the same from each cell alone, µΩ·cm": [22.8, 24.4, 31.4], "the same from η of 0.2 to 0.6 eV, µΩ·cm": 29.2, "the same for the perfect crystal, which should give zero, µΩ·cm": 0.3, "states at the Fermi level, per eV and atom": 0.34, "the perfect crystal's states there": 0.31}}, "the methods' range, as % of their mean": 3, "the resistivity over the number of defects for each 100 of all the sites, µΩ·cm": {"r²SCAN": 8.9, "PBEsol": 8.8, "LDA": 9.1}, "each element's rough share of the states at the Fermi level within the atoms' spheres, in r²SCAN, %": {"Sc": 67, "Al": 32, "Ar": 1}, "the relaxed cells, in PBEsol": {"density, g/cm³": 3.02, "the perfect crystal's density, g/cm³": 3.09, "swelling over the perfect crystal with as many sites, % by volume (unsure by 0.5 points or more)": 1.7, "the largest principal strain of any cell against the perfect crystal, at equal volumes, % (unsure by up to 2 points)": 0.1, "rms move of the atoms from their sites, Å": 0.04, "shortest and typical distance from an atom of the first element to the nearest of the second, Å": {"Ar–Ar": [3.99, 5.14], "Ar–Sc": [4.05, 4.09], "Ar–Al": [2.84, 2.88], "Sc–Sc": [3.97, 4.05], "Sc–Al": [2.82, 2.87], "Al–Al": [2.8, 2.88]}}, "the first cell": {"vectors, Å": [[-0.004, 8.191, -12.305], [-0.004, 12.287, 8.204], [16.414, -0.006, 0.001]], "atoms, Å": [["Al", 0.0, 10.25, -10.26], ["Al", 2.05, 8.19, -10.27], ["Al", 2.06, 2.05, 0.02], ["Al", 16.38, 6.18, -2.01], ["Al", 2.08, 4.09, -1.95], ["Al", 1.94, 6.24, -4.09], ["Al", 16.41, 6.14, 2.08], ["Al", 2.05, 4.1, 2.06], ["Al", 2.05, 6.15, 0.04], ["Al", 16.4, 10.24, -6.17], ["Al", 2.02, 8.21, -6.2], ["Al", 2.06, 10.24, -8.21], ["Al", 16.4, 10.24, -2.03], ["Al", 2.01, 8.21, -2.0], ["Al", 2.04, 10.23, -4.11], ["Al", 0.0, 10.25, 2.06], ["Al", 2.05, 8.19, 2.07], ["Al", 2.06, 10.24, 0.01], ["Al", 0.0, 10.26, 6.15], ["Al", 2.07, 16.38, -6.17], ["Al", 2.06, 10.24, 4.11], ["Al", 0.0, 14.32, -6.17], ["Al", 2.05, 12.28, -6.15], ["Al", 2.04, 14.34, -8.2], ["Al", 16.41, 14.31, -2.04], ["Al", 2.05, 12.28, -2.06], ["Al", 2.06, 14.31, -4.11], ["Al", 0.0, 14.34, 2.04], ["Al", 2.06, 12.28, 2.06], ["Al", 2.04, 14.34, -0.03], ["Al", 0.01, 2.05, -2.05], ["Al", 2.05, 12.28, 6.16], ["Al", 2.07, 14.27, 4.11], ["Al", 16.4, 18.44, -2.06], ["Al", 2.06, 16.38, -2.06], ["Al", 2.07, 18.45, -4.11], ["Al", 16.39, 6.18, -6.19], ["Al", 2.08, 16.38, 1.94], ["Al", 2.05, 6.14, -8.24], ["Al", 4.1, 10.23, -10.25], ["Al", 6.17, 8.19, -10.26], ["Al", 6.16, 2.04, 0.01], ["Al", 4.11, 6.12, -1.93], ["Al", 6.17, 4.09, -2.04], ["Al", 6.24, 6.13, -4.1], ["Al", 4.1, 6.15, 2.07], ["Al", 6.17, 4.09, 2.06], ["Al", 6.15, 6.14, 0.03], ["Al", 4.1, 10.23, -6.18], ["Al", 6.16, 8.17, -6.16], ["Al", 6.15, 10.23, -8.2], ["Al", 4.1, 10.23, -2.04], ["Al", 6.16, 8.17, -2.04], ["Al", 6.16, 10.22, -4.1], ["Al", 4.1, 10.25, 2.05], ["Al", 6.16, 8.19, 2.06], ["Al", 6.15, 10.23, 0.01], ["Al", 4.11, 10.23, 6.16], ["Al", 6.16, 16.38, -6.15], ["Al", 6.16, 10.24, 4.11], ["Al", 4.1, 14.33, -6.15], ["Al", 6.15, 12.28, -6.15], ["Al", 6.16, 14.33, -8.19], ["Al", 4.11, 14.31, -2.07], ["Al", 6.15, 12.28, -2.05], ["Al", 6.15, 14.33, -4.11], ["Al", 4.1, 14.33, 2.04], ["Al", 6.15, 12.28, 2.06], ["Al", 6.16, 14.32, -0.01], ["Al", 4.11, 2.05, -2.04], ["Al", 6.16, 12.28, 6.16], ["Al", 6.16, 14.33, 4.1], ["Al", 4.11, 18.42, -2.07], ["Al", 6.17, 16.37, -2.07], ["Al", 6.16, 18.43, -4.11], ["Al", 4.12, 6.12, -6.27], ["Al", 6.17, 16.38, 2.04], ["Al", 6.16, 6.14, -8.24], ["Al", 8.2, 10.24, -10.25], ["Al", 10.26, 8.19, -10.26], ["Al", 10.26, 2.05, -0.01], ["Al", 8.22, 6.14, -2.06], ["Al", 10.26, 4.09, -2.04], ["Al", 10.25, 6.14, -4.1], ["Al", 8.2, 6.13, 2.07], ["Al", 10.24, 4.09, 2.05], ["Al", 10.26, 6.14, 0.0], ["Al", 8.2, 10.23, -6.16], ["Al", 10.26, 8.18, -6.17], ["Al", 10.24, 10.22, -8.2], ["Al", 8.2, 10.23, -2.04], ["Al", 10.25, 8.18, -2.04], ["Al", 10.25, 10.24, -4.1], ["Al", 8.2, 10.24, 2.05], ["Al", 10.26, 8.19, 2.06], ["Al", 10.23, 10.22, 0.01], ["Al", 8.21, 10.24, 6.16], ["Al", 10.25, 16.38, -6.16], ["Al", 10.25, 10.24, 4.11], ["Al", 8.2, 14.33, -6.16], ["Al", 10.23, 12.28, -6.14], ["Al", 10.23, 6.15, 4.11], ["Al", 8.2, 14.32, -2.05], ["Al", 10.23, 12.28, -2.06], ["Al", 10.26, 14.33, -4.1], ["Al", 8.21, 14.33, 2.04], ["Al", 10.24, 12.28, 2.06], ["Al", 10.23, 14.34, 0.0], ["Al", 8.21, 2.04, -2.05], ["Al", 10.25, 12.29, 6.15], ["Al", 10.27, 14.32, 4.1], ["Al", 8.21, 18.43, -2.07], ["Al", 10.25, 16.38, -2.05], ["Al", 10.24, 18.43, -4.11], ["Al", 8.22, 6.14, -6.15], ["Al", 10.26, 16.38, 2.04], ["Al", 10.25, 6.14, -8.21], ["Al", 12.3, 10.22, -10.27], ["Al", 14.34, 8.19, -10.26], ["Al", 14.36, 2.05, 0.0], ["Al", 12.3, 6.14, -2.04], ["Al", 14.36, 4.1, -2.03], ["Al", 14.35, 6.16, -4.1], ["Al", 12.3, 6.15, 2.05], ["Al", 14.36, 4.09, 2.05], ["Al", 14.35, 6.14, 0.01], ["Al", 12.3, 10.22, -6.14], ["Al", 14.34, 8.2, -6.17], ["Al", 14.36, 10.22, -8.21], ["Al", 12.3, 10.23, -2.06], ["Al", 14.35, 8.2, -2.03], ["Al", 14.33, 10.26, -4.1], ["Al", 12.3, 10.22, 2.06], ["Al", 14.34, 8.18, 2.07], ["Al", 14.36, 10.23, 0.01], ["Al", 12.3, 10.23, 6.16], ["Al", 14.34, 16.38, -6.16], ["Al", 14.35, 10.24, 4.11], ["Al", 12.3, 14.35, -6.13], ["Al", 14.37, 12.29, -6.14], ["Al", 14.37, 6.16, 4.11], ["Al", 12.31, 14.35, -2.07], ["Al", 14.37, 12.29, -2.06], ["Al", 14.34, 14.32, -4.1], ["Al", 12.31, 14.35, 2.07], ["Al", 14.37, 12.29, 2.06], ["Al", 14.37, 14.35, 0.0], ["Al", 12.31, 2.05, -2.06], ["Al", 14.37, 12.29, 6.15], ["Al", 14.35, 14.32, 4.1], ["Al", 12.3, 18.43, -2.07], ["Al", 14.34, 16.38, -2.04], ["Al", 14.34, 18.45, -4.11], ["Al", 12.31, 6.14, -6.15], ["Al", 14.34, 16.38, 2.03], ["Al", 14.36, 6.14, -8.21], ["Ar", 0.02, 4.11, -4.11], ["Ar", 16.4, 16.37, -4.11], ["Ar", 4.11, 4.11, -4.1], ["Ar", 4.08, 8.14, -4.1], ["Ar", 12.3, 12.29, -8.19], ["Ar", 12.3, 12.3, 0.0], ["Sc", 0.0, 8.2, -12.29], ["Sc", 0.0, 4.1, 0.03], ["Sc", 16.41, 8.21, -8.24], ["Sc", 16.35, 8.25, -4.1], ["Sc", 16.4, 8.19, 0.06], ["Sc", 0.01, 8.23, 4.09], ["Sc", 0.01, 12.27, -8.22], ["Sc", 0.01, 12.28, -4.1], ["Sc", 0.02, 12.26, 0.0], ["Sc", 0.0, 12.27, 4.1], ["Sc", 0.0, 16.42, -0.02], ["Sc", 4.13, 8.19, -12.29], ["Sc", 4.13, 4.07, 0.08], ["Sc", 4.1, 8.2, -8.25], ["Sc", 4.1, 8.2, 0.04], ["Sc", 4.13, 8.2, 4.09], ["Sc", 4.1, 12.3, -8.22], ["Sc", 4.12, 12.26, -4.11], ["Sc", 4.1, 12.29, 0.0], ["Sc", 4.13, 12.25, 4.11], ["Sc", 4.12, 16.38, -4.11], ["Sc", 4.15, 16.35, -0.06], ["Sc", 8.21, 0.01, 0.0], ["Sc", 8.25, 4.06, -4.11], ["Sc", 8.2, 4.09, 0.0], ["Sc", 8.2, 8.17, -8.22], ["Sc", 8.25, 8.21, -4.1], ["Sc", 8.2, 8.16, 0.03], ["Sc", 8.19, 8.21, 4.1], ["Sc", 8.18, 12.27, -8.2], ["Sc", 8.18, 12.29, -4.1], ["Sc", 8.18, 12.28, 0.0], ["Sc", 8.2, 12.27, 4.12], ["Sc", 8.21, 16.37, -4.1], ["Sc", 8.2, 16.4, -0.02], ["Sc", 12.29, 12.29, 8.18], ["Sc", 12.3, 4.11, -4.08], ["Sc", 12.29, 4.09, 0.01], ["Sc", 12.3, 8.16, -8.21], ["Sc", 12.28, 8.17, -4.1], ["Sc", 12.3, 8.19, -0.01], ["Sc", 12.28, 8.19, 4.11], ["Sc", 12.28, 12.26, -4.1], ["Sc", 12.29, 12.26, 4.12], ["Sc", 12.28, 16.42, -4.1], ["Sc", 12.27, 16.4, -0.01]]}, "run_times": ["relaxations with the learned potential PET-MAD, and not DFT, 4 runs (208 atoms): 23 to 47 s each on 4 vCPUs (AMD EPYC, Intel Xeon).", "PBEsol relaxation, in VASP, 4 runs (208 atoms): 578 to 5,239 s each on 32 vCPUs (AMD EPYC, Intel Xeon).", "r²SCAN single point with optical matrix elements, in VASP, 6 runs (208 atoms): 1,644 to 3,488 s each on 32 vCPUs (AMD EPYC, Intel Xeon).", "PBEsol single point with optical matrix elements, in VASP, 6 runs (208 atoms): 1,026 to 3,521 s each on 32 vCPUs (AMD EPYC, Intel Xeon).", "LDA single point with optical matrix elements, in VASP, 6 runs (208 atoms): 1,323 to 4,399 s each on 32 vCPUs (AMD EPYC, Intel Xeon)."]}